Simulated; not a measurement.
{"formula": "NiAlCrO4", "space_group": "P4_122", "property": "relaxed structure and formation energy", "method": {"name": "r²SCAN+U (U = 2.4 eV on Ni and 1 eV on Cr)", "program": "dft", "known_error": "On oxides and halides with a U in our tests, it missed measured formation enthalpies by 0.03 eV per atom and volumes by 1% on average. Its competing phases and elements may have used any of our builds. Put on one zero, their energies agreed within 0.13 meV per atom in nine of ten, but about one magnetic run in fifty ended in another state."}, "notes": ["A learned potential took the relaxation's first steps, and DFT finished it. No distortion of lower symmetry was looked for, except any that an order of spins or orbitals brings, so the crystal may be unstable against one.", "The hull is built from a list of measured and predicted phases of these elements, in the same method. Most of those were relaxed by a learned potential and then loosely by DFT, which in a few left the potential's cell as it was.", "The energies of the metals with a U, and of O₂, F₂ and Cl₂, each have a shift that is fitted to measured formation enthalpies.", "A label such as O1 counts that element's sites, in the structure's order.", "The formation energy is relative to Ni's fitted energy, fcc Al, Cr's fitted energy and O₂'s fitted energy.", "Our list of phases has no other structure of this formula, so none was compared.", "Its gap is called direct or indirect in the zone of the magnetic cell, which is twice as large as the crystal's primitive cell and folds its bands.", "In our tests on oxides, the gap in r²SCAN with a U missed measured ones by 0.5 eV on average, and was about as often too wide as too narrow.", "r²SCAN+U can choose the wrong magnetic order, or give one to a crystal that really has none."], "caution": "Some of these results are doubtful; see the notes after them.", "values": {"formation_energy_eV_per_atom": -2.424, "energy_above_hull_meV_per_atom": 0, "band_gap_eV": 3.56, "gap_is_direct": false, "least_direct_gap_eV": 3.63, "density_g_per_cm3": 4.92, "volume_Å3_per_atom": 9.73, "magnetic_order": "antiferromagnetic", "kind_of_order_is_decided_in_this_method": true, "net_moment_μB_per_formula_unit": 0.0, "dimensions_of_bonding": 3, "is_polar": false, "nearest_neighbours_Å": {"Al–O": 1.78, "Cr–O": 1.98, "Ni–O": 2.05}, "neighbours": {"Ni": "6 O (2 at 2.05, 2 at 2.07 and 2 at 2.08 Å) [NiO₆ octahedron, angles 87 to 94°]", "Al": "4 O (2 at 1.78 and 2 at 1.80 Å) [AlO₄ tetrahedron]", "Cr": "6 O (2 at 1.98, 2 at 2.00 and 2 at 2.01 Å) [CrO₆ octahedron]", "O1": "1 Al at 1.78 Å, 1 Cr at 1.98 Å and 2 Ni at 2.05 and 2.07 Å", "O2": "1 Al at 1.80 Å, 2 Cr at 2.00 and 2.01 Å and 1 Ni at 2.08 Å"}, "shortest_distances_of_other_pairs_Å": {"Ni–Ni": 2.86, "Ni–Cr": 2.89, "Cr–Cr": 2.9, "Ni–Al": 3.38, "Al–Cr": 3.38, "Al–Al": 3.53}, "lowest_mixture_of_other_formulas": [{"formula": "NiAl2O4", "space_group": "P4_122", "share_of_atoms": 0.5, "formation_energy_eV_per_atom": -2.794, "structure_is_from": "OQMD"}, {"formula": "Cr2O3", "space_group": "R-3c", "share_of_atoms": 0.357, "formation_energy_eV_per_atom": -2.375, "structure_is_from": "the Materials Project"}, {"formula": "NiO", "space_group": "Fm-3m", "share_of_atoms": 0.143, "formation_energy_eV_per_atom": -1.234, "structure_is_from": "the Materials Project"}], "energy_above_that_mixture_meV_per_atom": -2}, "structure": {"cell": {"a": 5.78, "c": 8.155}, "sites": [["Ni", "4a", 0, 0.2463, 0], ["Al", "4c", 0.2511, 0.2511, 0.375], ["Cr", "4b", 0.5, 0.2475, 0], ["O", "8d", 0.0047, 0.2588, 0.7469], ["O", "8d", 0.258, 0.4971, 0.9945]], "relaxed_in": "r²SCAN+U (U = 2.4 eV on Ni and 1 eV on Cr)", "before_relaxation": {"source": "a calculated one from the Open Quantum Materials Database", "space_group": "P4_122", "cell": {"a": 5.79, "c": 8.171}, "sites": [["Ni", "4a", 0, 0.244, 0], ["Al", "4c", 0.2519, 0.2519, 0.375], ["Cr", "4b", 0.5, 0.2441, 0], ["O", "8d", 0.0019, 0.2558, 0.7489], ["O", "8d", 0.2558, 0.4946, 0.9956]]}}, "notes_on_the_results": {"notes": ["Through its 6 O, Ni shares edges with 2 Ni and 4 Cr, and corners with 6 Al. Through its 4 O, Al shares corners with 6 Ni and 6 Cr. Through its 6 O, Cr shares edges with 4 Ni and 2 Cr, and corners with 6 Al.", "In rougher runs, whose k-points may differ, another magnetic order lies only 1.7 meV per Ni or Cr atom above the one that is given, and has a gap in r²SCAN+U that is about 0.3 eV narrower.", "Occupations of the d shells' natural orbitals, out of 1 for each spin, with U = 1 eV on Cr and 2.4 eV on Ni: Ni, majority 1.00 × 5 and minority 1.00, 0.99 × 2, 0.15 × 2; Cr, majority 0.99 × 3, 0.30 × 2 and minority 0.24 × 2, 0.09 × 2, 0.08."]}, "run_times": {"relaxation_and_ground_state": ["The learned potential PET-OMat, first guess at the structure, which DFT may not use (28 atoms): 11 s on 4 vCPUs (AMD EPYC).", "r²SCAN+U single point, 9 runs (28 atoms): from 22 s (36 k-points, light settings) to 39 s (36 k-points, spin-polarised) on 4 vCPUs (AMD EPYC), summing to 4.7 min.", "r²SCAN+U single point, 35 runs (spin-polarised): from 11 s (28 atoms, 36 k-points, light settings) to 51 s (28 atoms, 192 k-points) on 16 vCPUs (AMD EPYC), summing to 11 min.", "r²SCAN+U relaxation, 3 runs (spin-polarised, 5 steps): from 15 s to 32 s (both of those: 28 atoms, 36 k-points) on 16 vCPUs (AMD EPYC), summing to 79 s.", "r²SCAN+U single point with band energies, 3 runs (56 atoms, 96 k-points, spin-polarised): from 55 s (bands at 6 k-points) to 2.5 min (bands at 32 k-points) on 16 vCPUs (AMD EPYC), summing to 4.7 min.", "Together these used 4.8 vCPU-hours."]}}